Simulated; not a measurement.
{"formula": "C16H16BFeP", "space_group": "P-1", "property": "relaxed structure and formation energy", "method": {"name": "r²SCAN+rVV10", "program": "dft", "known_error": "On molecular and organic crystals with hydrogen in our tests, none with a Hubbard U, it put 14 formation energies 0.1 eV per atom below their measured enthalpies, and made volumes 5% too small, on average. Its competing phases and elements may have used any of our builds. Put on one zero, their energies agreed within 0.13 meV per atom in nine of ten, but about one magnetic run in fifty ended in another state."}, "notes": ["The hull is built from a list of measured and predicted phases of these elements, in the same method. Most of those were relaxed by a learned potential and then loosely by DFT, which in a few left the potential's cell as it was.", "In our tests the cohesive energies of 22 transition metals missed by 0.4 eV per atom on average, and a compound carries its elements' errors in proportion.", "The formation energy leaves out zero-point energy, which matters with so much hydrogen.", "The cohesive energy is relative to free atoms, and not to free molecules.", "An organic compound can lie far above the hull and still keep, since its bonds change only over high barriers.", "The groups are judged by their atoms' distances, and leave out bonds to metals.", "A label such as C1 counts that element's sites, in the structure's order.", "Our list of phases has no other structure of this formula, so none was compared.", "In a crystal of molecules, the gap in r²SCAN+rVV10 was typically 35 to 45% narrower than by G₀W₀ in our tests."], "values": {"formation_energy_eV_per_atom": 0.052, "energy_above_hull_meV_per_atom": 235, "cohesive_energy_eV_per_atom": 4.96, "band_gap_eV": 3.0, "gap_is_direct": false, "least_direct_gap_eV": 3.03, "density_g_per_cm3": 1.52, "volume_Å3_per_atom": 9.58, "magnetic_order": "none", "covalent_groups_of_non_metals_per_formula_unit": {"C16H16BP": 1}, "dimensions_of_bonding": 0, "is_polar": false, "nearest_neighbours_Å": {"C–H": 1.08, "B–H": 1.21, "C–C": 1.39, "C–P": 1.8, "Fe–C": 1.98}, "neighbours": {"Fe": "10 C at 1.98 to 2.07 Å", "B": "3 H at 1.21 Å and 1 P at 1.90 Å", "C1, C3, C4, C5, C6, C8, C10 and C13": "1 H at 1.08 Å, 2 C at 1.42 to 1.45 Å (C–C–C 108 to 109°) and 1 Fe at 2.00 to 2.07 Å", "C2 and C12": "2 C at 1.45 Å (106° apart), 1 P at 1.82 to 1.83 Å and 1 Fe at 1.98 Å", "C7, C9, C11, C14 and C15": "1 H at 1.08 Å and 2 C at 1.39 to 1.40 Å (C–C–C 120°)", "C16": "2 C at 1.40 Å (120° apart) and 1 P at 1.80 Å", "P": "3 C (1 at 1.80, 1 at 1.82 and 1 at 1.83 Å) and 1 B at 1.90 Å", "H1, H2, H3, H4, H5, H7, H8, H10, H11, H12, H13, H15 and H16": "1 C at 1.08 Å", "H6, H9 and H14": "1 B at 1.21 Å"}, "lowest_mixture_of_other_formulas": [{"formula": "CH4", "space_group": "I-43m", "share_of_atoms": 0.571, "formation_energy_eV_per_atom": -0.258, "structure_is_from": "the Materials Project"}, {"formula": "C", "share_of_atoms": 0.343}, {"formula": "FeB", "space_group": "Cmcm", "share_of_atoms": 0.029, "formation_energy_eV_per_atom": -0.281, "structure_is_from": "the Materials Project"}, {"formula": "BP", "space_group": "F-43m", "share_of_atoms": 0.029, "formation_energy_eV_per_atom": -0.495, "structure_is_from": "the Materials Project"}, {"formula": "FeP", "space_group": "Pnma", "share_of_atoms": 0.029, "formation_energy_eV_per_atom": -0.48, "structure_is_from": "the Materials Project"}], "energy_above_that_mixture_meV_per_atom": 235}, "structure": {"cell": {"a": 7.289, "b": 8.89, "c": 11.731, "alpha": 73.05, "beta": 83.58, "gamma": 67.27}, "sites": [["Fe", "2i", 0.1051, 0.2173, 0.1634], ["B", "2i", 0.2642, 0.723, 0.1636], ["C", "2i", 0.0597, 0.1454, 0.3392], ["C", "2i", 0.0612, 0.0227, 0.2803], ["C", "2i", 0.097, 0.6974, 0.7107], ["C", "2i", 0.0993, 0.8901, 0.8061], ["C", "2i", 0.1944, 0.7195, 0.8002], ["C", "2i", 0.2023, 0.3154, 0.9957], ["C", "2i", 0.1988, 0.2944, 0.576], ["C", "2i", 0.24, 0.1398, 0.0201], ["C", "2i", 0.2597, 0.3553, 0.461], ["C", "2i", 0.2977, 0.3387, 0.0854], ["C", "2i", 0.3344, 0.2204, 0.6695], ["C", "2i", 0.3602, 0.0502, 0.1268], ["C", "2i", 0.3945, 0.1772, 0.1664], ["C", "2i", 0.4066, 0.7362, 0.4685], ["C", "2i", 0.4566, 0.3403, 0.4388], ["C", "2i", 0.4674, 0.7955, 0.3527], ["P", "2i", 0.2944, 0.8823, 0.2311], ["H", "2i", 0.046, 0.3039, 0.5937], ["H", "2i", 0.1143, 0.4144, 0.9226], ["H", "2i", 0.1375, 0.5817, 0.6843], ["H", "2i", 0.1336, 0.9426, 0.8693], ["H", "2i", 0.1648, 0.1221, 0.4063], ["H", "2i", 0.1612, 0.8034, 0.0757], ["H", "2i", 0.155, 0.4143, 0.3876], ["H", "2i", 0.1794, 0.0831, 0.972], ["H", "2i", 0.1846, 0.644, 0.2405], ["H", "2i", 0.2525, 0.7496, 0.4861], ["H", "2i", 0.296, 0.4581, 0.0918], ["H", "2i", 0.2865, 0.1743, 0.7593], ["H", "2i", 0.3189, 0.6236, 0.8542], ["H", "2i", 0.4316, 0.6378, 0.1404], ["H", "2i", 0.4738, 0.1536, 0.2462], ["H", "2i", 0.498, 0.6104, 0.6509]], "relaxed_in": "r²SCAN+rVV10", "before_relaxation": {"source": "a measured one from the Crystallography Open Database", "space_group": "P-1", "cell": {"a": 7.438, "b": 8.973, "c": 11.937, "alpha": 73.75, "beta": 83.44, "gamma": 66.73}, "sites": [["Fe", "2i", 0.1041, 0.2182, 0.1638], ["B", "2i", 0.2637, 0.7214, 0.1652], ["C", "2i", 0.0595, 0.1472, 0.3381], ["C", "2i", 0.0622, 0.0249, 0.2794], ["C", "2i", 0.0968, 0.697, 0.7089], ["C", "2i", 0.0976, 0.8891, 0.8038], ["C", "2i", 0.1927, 0.7199, 0.7964], ["C", "2i", 0.2043, 0.3096, 0.9975], ["C", "2i", 0.207, 0.2924, 0.5823], ["C", "2i", 0.2401, 0.1355, 0.0224], ["C", "2i", 0.2657, 0.35, 0.4693], ["C", "2i", 0.2989, 0.3335, 0.085], ["C", "2i", 0.3409, 0.2198, 0.6734], ["C", "2i", 0.3573, 0.0482, 0.1272], ["C", "2i", 0.3929, 0.1745, 0.165], ["C", "2i", 0.4044, 0.742, 0.4631], ["C", "2i", 0.4601, 0.3326, 0.4467], ["C", "2i", 0.464, 0.7983, 0.3493], ["P", "2i", 0.2924, 0.8835, 0.2302], ["H", "2i", 0.075, 0.3025, 0.5974], ["H", "2i", 0.1218, 0.4001, 0.9326], ["H", "2i", 0.129, 0.5893, 0.6872], ["H", "2i", 0.1335, 0.9399, 0.8581], ["H", "2i", 0.1521, 0.1264, 0.4005], ["H", "2i", 0.166, 0.7874, 0.0881], ["H", "2i", 0.1735, 0.4013, 0.4075], ["H", "2i", 0.1911, 0.0825, 0.9759], ["H", "2i", 0.199, 0.642, 0.232], ["H", "2i", 0.2718, 0.7547, 0.4789], ["H", "2i", 0.2936, 0.4438, 0.0917], ["H", "2i", 0.2998, 0.1826, 0.7508], ["H", "2i", 0.3035, 0.6307, 0.8465], ["H", "2i", 0.4096, 0.6408, 0.1379], ["H", "2i", 0.4703, 0.1536, 0.2349], ["H", "2i", 0.4998, 0.6282, 0.6306]]}}, "measured": ["Measured at 100 K: a = 7.438 Å, b = 8.973 Å, c = 11.937 Å, α = 73.75°, β = 83.44° and γ = 66.73° (Evans et al., New Journal of Chemistry, 2000; COD 7051272). The relaxed volume is 4.5% smaller. In the measured cell, the relaxed fractional coordinates put every atom but H within 0.11 Å of its measured place, and every H within 0.27 Å. A measured place of H is often rough, above all where it was found with X-rays, which hardly see H and put it too near the atom that it is bonded to."], "notes_on_the_results": {"notes": ["DFT reaches this structure both by itself and after a learned potential has taken the relaxation's first steps. No distortion of lower symmetry was looked for, except any that an order of spins or orbitals brings, so the crystal may be unstable against one.", "Through its 10 C, Fe shares an edge with 1 P. Through its 3 C, P shares an edge with 1 Fe. That count leaves out B.", "The strongest bonds, judged by their lengths, form separate FeBC₁₆PH₁₆ groups, and the shortest contact between those is H–H at 2.10 Å. Between atoms other than H it is C–C at 3.33 Å.", "The formation energy is relative to ferromagnetic bcc Fe, α-rhombohedral B, graphite, black P (measured enthalpies usually start from red P or else from white P, which lies higher) and H₂ molecules.", "No moments survive from a start with parallel spins.", "The band gap is indirect, from the zone-boundary point k = (0, 0.5, 0) to a point near k = (0.37, 0.26, 0.04). The least direct gap lies at the zone-boundary point k = (0, 0.5, 0.5). Here k is in the reciprocal axes of the conventional cell."]}, "run_times": {"relaxation_and_ground_state": ["The learned potential PET-OMat, first guess at the structure, which DFT may not use (70 atoms): 42 s on 4 vCPUs (Intel Xeon).", "r²SCAN+rVV10 single point, 2 runs (70 atoms, 18 k-points, spin-polarised): 17 to 23 s each on 16 vCPUs (AMD EPYC).", "r²SCAN+rVV10 relaxation, 4 runs (70 atoms): from 13 s (18 k-points, 2 steps) to 40 s (18 k-points, 12 steps) on 16 vCPUs (AMD EPYC), summing to 97 s.", "r²SCAN+rVV10 single point with band energies, 3 runs (70 atoms, 18 k-points): from 21 s (bands at 45 k-points) to 35 s (bands at 95 k-points) on 16 vCPUs (AMD EPYC), summing to 86 s.", "Together these used 62 vCPU-minutes."]}}